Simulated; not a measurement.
{"formula": "ThFe2SiC", "space_group": "Cmcm", "property": "magnetocrystalline anisotropy and orbital moments", "method": {"name": "r²SCAN with spin–orbit coupling, in the projected form, by second variation, summed by tetrahedra, without the spins' canting", "program": "dft", "known_error": "On 20 ferromagnetic metals in our tests, given their measured structures and orders, it had the measured easy direction for 16 and the anisotropy constant within a factor of two for 10, but another order can reverse its sign. r²SCAN has no unique form for spins that can tilt. On 60 random magnets with small cells, in the DFT code but with smearing, older PAW data and coarser k-meshes, the spin–orbit part in its multicollinear form, which we trust less, differed from the projected form's by a median of 21%, and had the other sign for 6."}, "notes": ["In the calculated order, spins are parallel out to 2.73 Å, and opposed in all of the Fe–Fe pairs at 2.80 Å and in 1/3 at 3.77 Å. The real crystal's pattern can be another.", "With so heavy an element, second variation can be a third off a self-consistent result.", "The anisotropy is for 0 K, and includes the dipolar energy. We haven't tested the orbital moments against measurements.", "The remaining notes are on the crystal's structure and ground state.", "r²SCAN can give a metal moments that are too large, or that the real one lacks, and can choose the wrong order."], "values": {"anisotropy_constant_MJ_per_m3": 2.36, "anisotropy_energy_meV_per_magnetic_atom": 0.55, "easy_axis": "b", "hard_axis": "c", "direction_is_clear_of_the_k_point_error": true, "orbital_moments_μB": {"spins along b": {"Fe": 0.076}, "spins along a": {"Fe": 0.054}}}, "structure": {"cell": {"a": 3.766, "b": 10.986, "c": 7.194}, "sites": [["Th", "4c", 0, 0.4533, 0.25], ["Fe", "8f", 0, 0.1679, 0.0557], ["Si", "4c", 0, 0.7306, 0.25], ["C", "4a", 0, 0, 0]], "relaxed_in": "r²SCAN", "starting_structure": "a calculated one from the Materials Project"}, "ground_state": {"method": "r²SCAN", "program": "dft", "energy_above_hull_meV_per_atom": 0, "magnetic_order": "antiferromagnetic"}, "notes_on_the_results": {"notes": ["Spin–orbit coupling is added to the collinear state by second variation. In r²SCAN the spin moments within atomic spheres are Fe ±2.27 μB.", "The easiest direction is b. Spins along a cost 0.55 meV per magnetic atom more, and along c, the hardest, 0.83. The barrier between the first two is K = 2.36 MJ/m³, to within about 0.01 from the k-points and how they are summed.", "In meV per magnetic atom, the energy along a less that along b is made of +0.56 from spin–orbit coupling in second variation with smearing, +0.00 from removing the smearing and −0.02 from the dipolar fields between the atoms (without a sample's shape). Half the change in each element's spin–orbit energy is Th +0.12, Fe +0.46, Si +0.00, C +0.00. That splits what two elements cause together equally between them, and would add up to the first part if second order were exact.", "Orbital moments are means over a site's atoms, projected on orthogonalised (Löwdin) atomic orbitals, in second variation, and positive where parallel to the atom's spin.", "The dipolar part is summed over the spin density of the run without spin–orbit coupling. It leaves out each atom's field on itself, taking an atom to be all the points that lie nearest to it.", "In its projected form, r²SCAN sees the spin density only along the direction that is being tested, so a tilt of the spins away from that direction has no exchange field. Symmetry lets the spins cant when they lie along some of these directions. The projected form leaves out the energy of that canting, which can exceed the whole anisotropy, and reverse its sign.", "The finest k-mesh has 1,296 points. The directions' energies are summed on it by tetrahedra, which have no smearing but converge more slowly with the k-mesh. The density, the spin and orbital moments and the elements' shares have a Gaussian smearing of 0.1 eV. The PAW data and the cutoff, of 561 eV, are the defaults of the DFT code."]}, "run_times": {"this_property": ["r²SCAN single point (20 atoms, 162 k-points, spin-polarised): 2.0 min on 8 vCPUs (Intel Xeon).", "NumPy and SciPy, dipolar sum over the spin density: 23 s on 8 vCPUs (Intel Xeon).", "r²SCAN single point with force-theorem magnetic anisotropy, continued from the converged state (20 atoms, 162 k-points, 1,296-point k-mesh for the non-self-consistent bands, spin-polarised): 19 min on 8 vCPUs (Intel Xeon).", "Together these used 2.8 vCPU-hours."]}}